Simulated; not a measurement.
{"formula": "Ag2WO4", "space_group": "Pnn2", "property": "formation and cohesive energy", "units": {"formation energy": "eV per atom", "cohesive energy": "eV per atom"}, "notes": ["These energies are for 0 K, without zero-point motion, and without spin–orbit coupling unless their method names it.", "The starting structure is a calculated one from the Materials Project, with 56 atoms in the primitive cell.", "The ground states with a U are in PBE+U (U = 6.2 eV on W).", "A method without structure_from relaxed the crystal itself. Its time sums all of its runs on this crystal, with any search of magnetic orders. A method with structure_from starts from that ground state, whose runs its time leaves out, and so does one with relaxed_again_from, which then relaxes the crystal by its own method. Runs on elements and free atoms, which many crystals share, are mostly left out too. Machines differ, so like runs' times can differ severalfold. K-points are counted before symmetry."], "calculated": {"learned potentials": [{"method": "PET-MAD (a learned potential that was trained on r²SCAN), at its own relaxed structure and not DFT's", "program": "UPET 0.3.1; MACE 0.3.16; ASE 3.30", "qualified_as": {"formation energy": "in space group Pnnm"}, "values": {"formation energy": -1.415}, "vCPU_hours": 1.4, "longest_run": "The learned potentials MACE-MPA-0, PET-MAD, PET-OMat and PET-OMATPES, relaxation in each (56 atoms): 3.0 min on 4 vCPUs (Intel Xeon)", "time_is_shared_with": ["PET-OMATPES"]}, {"method": "PET-OMATPES (a learned potential that was trained on r²SCAN), at its own relaxed structure and not DFT's", "program": "UPET 0.3.1; MACE 0.3.16; ASE 3.30", "qualified_as": {"formation energy": "in space group Pnnm"}, "values": {"formation energy": -1.372}, "vCPU_hours": 1.4, "longest_run": "The learned potentials MACE-MPA-0, PET-MAD, PET-OMat and PET-OMATPES, relaxation in each (56 atoms): 3.0 min on 4 vCPUs (Intel Xeon)", "time_is_shared_with": ["PET-MAD"]}], "the local density approximation": [{"method": "LDA", "program": "our DFT code", "notes": ["Its PAW files were made for PBE, and in tests two programs' LDA formation energies typically differed by 0.01 eV per atom, and by 0.02 in oxides."], "values": {"formation energy": -1.45}, "vCPU_hours": 1.4, "longest_run": "Our DFT code, LDA single point (56 atoms, 12 k-points, spin-polarised): 4.2 min on 4 vCPUs (Intel Xeon)"}], "GGAs": [{"method": "BLYP", "program": "our DFT code", "values": {"formation energy": -1.403}, "vCPU_hours": 1.1, "longest_run": "Our DFT code, BLYP single point (56 atoms, 12 k-points, spin-polarised): 3.1 min on 4 vCPUs (Intel Xeon)"}, {"method": "PBE", "program": "VASP 6.6.1", "values": {"formation energy": -1.249}}, {"method": "PBE", "program": "our DFT code", "values": {"formation energy": -1.251}, "vCPU_hours": 1.9, "longest_run": "Our DFT code, PBE single point (56 atoms, 12 k-points, spin-polarised): 4.5 min on 4 vCPUs (Intel Xeon)"}, {"method": "PBEsol", "program": "our DFT code", "values": {"formation energy": -1.258}, "vCPU_hours": 1.6, "longest_run": "Our DFT code, PBEsol single point (56 atoms, 12 k-points, spin-polarised): 2.6 min on 4 vCPUs (Intel Xeon)"}, {"method": "PBEsol", "program": "VASP 6.6.1", "values": {"formation energy": -1.244}}, {"method": "revPBE", "program": "our DFT code", "values": {"formation energy": -1.159}, "vCPU_hours": 1.7, "longest_run": "Our DFT code, revPBE single point (56 atoms, 12 k-points, spin-polarised): 4.5 min on 4 vCPUs (Intel Xeon)"}, {"method": "RPBE", "program": "our DFT code", "values": {"formation energy": -1.168}, "vCPU_hours": 1.5, "longest_run": "Our DFT code, RPBE single point (56 atoms, 12 k-points, spin-polarised): 4.5 min on 4 vCPUs (Intel Xeon)"}], "GGAs with dispersion forces": [{"method": "BEEF-vdW", "program": "VASP 6.6.1", "values": {"formation energy": -1.295}}, {"method": "optB86b-vdW", "program": "VASP 6.6.1", "values": {"formation energy": -1.346}}, {"method": "optB88-vdW", "program": "VASP 6.6.1", "values": {"formation energy": -1.445}}, {"method": "PBE+D3", "program": "our DFT code", "values": {"formation energy": -1.23}, "vCPU_hours": 2.0, "longest_run": "Our DFT code, PBE+D3 single point (56 atoms, 12 k-points, spin-polarised): 3.7 min on 4 vCPUs (Intel Xeon)"}, {"method": "rev-vdW-DF2", "program": "VASP 6.6.1", "values": {"formation energy": -1.34}}, {"method": "revPBE+D3", "program": "our DFT code", "values": {"formation energy": -1.124}, "vCPU_hours": 1.5, "longest_run": "Our DFT code, revPBE+D3 single point (56 atoms, 12 k-points, spin-polarised): 3.3 min on 4 vCPUs (Intel Xeon)"}, {"method": "rVV10", "program": "VASP 6.6.1", "values": {"formation energy": -1.413}}, {"method": "vdW-DF-cx", "program": "VASP 6.6.1", "values": {"formation energy": -1.277}}, {"method": "vdW-DF2", "program": "VASP 6.6.1", "values": {"formation energy": -1.577}}, {"method": "vdW-DF3-opt2", "program": "VASP 6.6.1", "values": {"formation energy": -1.365}}, {"method": "BEEF-vdW, with its ensemble's spread", "program": "VASP 6.6.1", "relaxed_again_from": "r²SCAN", "uncertainty_of_the_calculation": {"formation energy": 0.2}, "values": {"formation energy": -1.295}}], "meta-GGAs": [{"method": "LAK", "program": "VASP 6.6.1", "values": {"formation energy": -1.578}}, {"method": "MS2", "program": "VASP 6.6.1", "values": {"formation energy": -1.198}}, {"method": "revTPSS", "program": "VASP 6.6.1", "notes": ["In our tests this functional took one or more elements, which it isn't run on, to energies that seem too low by over 0.1 eV per atom. A compound could do the same."], "values": {"formation energy": -1.148}}, {"method": "r²SCAN", "program": "our DFT code", "values": {"formation energy": -1.41, "cohesive energy": 4.99}, "vCPU_hours": 1.9, "longest_run": "Our DFT code, r²SCAN relaxation (56 atoms, 12 k-points, 9 steps): 92 s on 16 vCPUs (Intel Xeon)"}, {"method": "r²SCAN", "program": "VASP 6.6.1", "values": {"formation energy": -1.409, "cohesive energy": 4.97}}, {"method": "r²SCAN", "program": "ABINIT 10.8.3", "notes": ["With this program's PAW files, the formation energies of some oxides, nitrides and fluorides lay 0.04 to 0.07 eV per atom from another program's in tests."], "values": {"formation energy": -1.383}}, {"method": "r²SCAN+D3", "program": "our DFT code", "values": {"formation energy": -1.403}, "vCPU_hours": 1.8, "longest_run": "Our DFT code, r²SCAN+D3 single point with band energies (56 atoms, 12 k-points, bands at 40 k-points): 98 s on 16 vCPUs (Intel Xeon)"}, {"method": "r²SCAN+D4", "program": "our DFT code", "values": {"formation energy": -1.431}, "vCPU_hours": 2.1, "longest_run": "Our DFT code, r²SCAN+D4 relaxation (56 atoms, 12 k-points, 10 steps): 97 s on 16 vCPUs (Intel Xeon)"}, {"method": "r²SCAN+rVV10", "program": "our DFT code", "values": {"formation energy": -1.432, "cohesive energy": 5.17}, "vCPU_hours": 2.7, "longest_run": "Our DFT code, r²SCAN+rVV10 relaxation (56 atoms, 16 k-points, 12 steps): 2.4 min on 16 vCPUs (Intel Xeon)"}, {"method": "SCAN", "program": "VASP 6.6.1", "values": {"formation energy": -1.375}}, {"method": "r²SCAN+rVV10, corrected for spin–orbit coupling", "program": "our DFT code", "structure_from": "r²SCAN+rVV10", "spin_orbit_shift_from": {"formation energy": "r²SCAN+rVV10+SOC in our DFT code", "cohesive energy": "r²SCAN+rVV10+SOC in our DFT code"}, "values": {"formation energy": -1.422}, "vCPU_hours": 0.6, "longest_run": "Our DFT code, r²SCAN+rVV10+SOC single point with band energies (56 atoms, 8 k-points, bands at 12 k-points): 2.2 min on 16 vCPUs (AMD EPYC)"}, {"method": "r²SCAN, corrected for spin–orbit coupling", "program": "our DFT code", "structure_from": "r²SCAN", "spin_orbit_shift_from": {"formation energy": "r²SCAN+SOC in our DFT code", "cohesive energy": "r²SCAN+SOC in our DFT code"}, "values": {"formation energy": -1.4}, "vCPU_hours": 0.67, "longest_run": "Our DFT code, r²SCAN+SOC single point with band energies (56 atoms, 8 k-points, bands at 14 k-points): 2.5 min on 16 vCPUs (Intel Xeon)"}], "functionals with a Hubbard U": [{"method": "PBE+U", "program": "our DFT code", "is_fitted_to_such_measurements": true, "notes": ["The reference energies of O₂, F₂, Cl₂ and each metal with a U, and most values of U, were fitted to measured formation enthalpies, which may have included this crystal's."], "values": {"formation energy": -1.345}, "vCPU_hours": 2.3, "longest_run": "Our DFT code, PBE+U single point (56 atoms, 12 k-points, spin-polarised): 3.5 min on 4 vCPUs (Intel Xeon)"}], "hybrid functionals": [{"method": "B3LYP", "program": "our DFT code", "values": {"formation energy": -1.441}, "vCPU_hours": 6.6, "longest_run": "Our DFT code, B3LYP relaxation (56 atoms, 12 k-points, 9 steps): 5.4 min on 32 vCPUs (Intel Xeon)"}, {"method": "HSE06", "program": "our DFT code", "values": {"formation energy": -1.265}, "vCPU_hours": 4.2, "longest_run": "Our DFT code, HSE06 relaxation (56 atoms, 12 k-points, 8 steps): 3.4 min on 32 vCPUs (AMD EPYC)"}, {"method": "HSE06+D3", "program": "our DFT code", "values": {"formation energy": -1.19}, "vCPU_hours": 7.4, "longest_run": "Our DFT code, HSE06+D3 relaxation (56 atoms, 12 k-points, 8 steps): 6.9 min on 32 vCPUs (Intel Xeon)"}, {"method": "HSEsol", "program": "our DFT code", "values": {"formation energy": -1.276}, "vCPU_hours": 29, "longest_run": "Our DFT code, HSEsol relaxation (56 atoms, 12 k-points, 12 steps): 43 min on 32 vCPUs (AMD EPYC)"}, {"method": "PBE0", "program": "our DFT code", "values": {"formation energy": -1.276}, "vCPU_hours": 4.0, "longest_run": "Our DFT code, PBE0 relaxation (56 atoms, 12 k-points, 8 steps): 3.7 min on 32 vCPUs (AMD EPYC)"}, {"method": "r²SCAN0", "program": "our DFT code", "values": {"formation energy": -1.389}, "vCPU_hours": 6.6, "longest_run": "Our DFT code, r²SCAN0 relaxation (56 atoms, 12 k-points, 11 steps): 7.4 min on 32 vCPUs (Intel Xeon)"}, {"method": "r²SCANh", "program": "our DFT code", "values": {"formation energy": -1.398}, "vCPU_hours": 4.5, "longest_run": "Our DFT code, r²SCANh relaxation (56 atoms, 12 k-points, 7 steps): 3.9 min on 32 vCPUs (Intel Xeon)"}, {"method": "HSE06, corrected for spin–orbit coupling", "program": "our DFT code", "structure_from": "HSE06", "spin_orbit_shift_from": {"formation energy": "r²SCAN+SOC in our DFT code"}, "values": {"formation energy": -1.255}, "vCPU_hours": 3.7, "longest_run": "Our DFT code, HSE06+SOC single point (56 atoms, 6 k-points): 5.8 min on 32 vCPUs (AMD EPYC)"}]}, "without_a_value": [{"methods": ["HSE06 in VASP"], "why": "It gave no result. It was stopped before it finished."}, {"methods": ["AM05 in VASP"], "why": "It ran, and gave no value of this that we count. Its report says: Elemental O couldn't be calculated in AM05, so there is no formation energy."}, {"methods": ["r²SCAN-L in VASP"], "why": "Our set-up doesn't run it."}, {"methods": ["OFR2 in VASP"], "why": "Our set-up doesn't run it."}, {"methods": ["AFQMC on cohesion, on r²SCAN in our DFT code"], "why": "Our set-up doesn't run it: Its cell has over 96 electrons to be walked, which is too many for the memory that a run is given here, in the larger basis that a cohesive energy needs."}, {"methods": ["diffusion Monte Carlo on cohesion, on r²SCAN in our DFT code"], "why": "Our set-up doesn't run it: The orbitals of this crystal for diffusion Monte Carlo could need more than the 108 GiB of memory that it is given here."}, {"methods": ["the RPA on formation and cohesion, on r²SCAN in our DFT code"], "why": "Our set-up doesn't run it: For the cell of this crystal, with 56 atoms in 758 Å³, one of the RPA's runs could outlast the 20 hours on 32 vCPUs that a run is given here. The time also goes by a cell's electrons and its symmetry."}], "notes_on_the_results": {"notes_on_several_methods": [{"methods": ["LDA", "BLYP", "PBE", "PBEsol", "revPBE", "RPBE", "BEEF-vdW", "optB86b-vdW", "optB88-vdW", "PBE+D3", "rev-vdW-DF2", "revPBE+D3", "rVV10", "vdW-DF-cx", "vdW-DF2", "vdW-DF3-opt2", "BEEF-vdW, with its ensemble's spread", "LAK", "MS2", "revTPSS", "r²SCAN", "r²SCAN+D3", "r²SCAN+D4", "r²SCAN+rVV10", "SCAN", "r²SCAN+rVV10, corrected for spin–orbit coupling", "r²SCAN, corrected for spin–orbit coupling", "PBE+U", "B3LYP", "HSE06", "HSE06+D3", "HSEsol", "PBE0", "r²SCAN0", "r²SCANh", "HSE06, corrected for spin–orbit coupling"], "note": "Its relaxed structure has space group Pnnm."}]}}